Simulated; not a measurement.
{"formula": "ScAu2Sn", "space_group": "Cmcm", "property": "orbital make-up of the electronic states", "method": {"name": "r²SCAN, with Löwdin's projections of the states", "program": "our DFT code", "known_error": "In our tests on 61 crystals, our DFT code and VASP agreed within 0.05 eV on a centre and 1 point on a share nine times in ten, but another choice of orbitals often changes a share by 10 to 60% of itself, and typically moves a centre by 0.1 eV, or by 0.3 for an early metal's d and 0.7 for a metal's p."}, "notes": ["Our DFT code projects the states on free atoms' orbitals, made orthogonal by Löwdin's method, and our own script averages over energy, so counts and shares are approximate.", "A shell's centre is the mean energy of the middle 80% of its filled states, over all its element's atoms, and its marks are the means around their 10% and 90% points. Its count includes its share of the bonds, so a formally empty shell has one too.", "Energies are from the Fermi level, and states are counted down to −12 eV, or −17 for Sc 3d, Sn 5s and Sn 5p. A shell may have gaps between its marks, so its centre is a mean and needn't be a level. Weight in a distant band can pull a mark far out, and the centre too.", "Densities of states are of both spins, and are converged to about 5%, except beside narrow peaks and in dips. Those at the Fermi level are averaged over about 0.1 eV, so beside a steep edge they take in its tail.", "The rest of the states lies in shells that aren't named, such as most elements' outer s, or in no orbital, as between the atoms. Most metals' empty p shells aren't projected on, so their neighbours' counts and shares take in part of that weight.", "The d shell of Sc is wide enough to take in part of the neighbours' states, so its weight in the filled states and at the Fermi level can be too high.", "These states are calculated without spin–orbit coupling, which would split Au 5d and Sn 5p."], "values": {"filled_shells": {"Sc 3d": {"electrons_per_atom": 1.8, "centre_eV": -2.72, "lower_mark_eV": -6.3, "upper_mark_eV": -0.4}, "Au 5d": {"electrons_per_atom": 9.6, "centre_eV": -5.39, "lower_mark_eV": -6.5, "upper_mark_eV": -4.0}, "Sn 5s": {"electrons_per_atom": 1.6, "centre_eV": -7.55, "lower_mark_eV": -10.2, "upper_mark_eV": -2.3}, "Sn 5p": {"electrons_per_atom": 3.0, "centre_eV": -3.52, "lower_mark_eV": -7.2, "upper_mark_eV": -0.7}}, "states_at_the_fermi_level_per_eV_per_atom": 0.27, "mean_states_per_eV_per_atom_in_ranges_from_the_fermi_level": {"−1.5 to 0 eV": 0.4, "−0.3 to 0 eV": 0.27, "0 to 0.3 eV": 0.29, "0 to 1.5 eV": 0.77}, "shares_at_the_fermi_level_percent": {"Sc 3d": 41, "Sn 5p": 27, "Au 5d": 8, "Sn 5s": 4, "the rest": 20}, "states_at_the_fermi_level_per_eV_per_atom_of_its_element": {"Sc 3d": 0.44, "Au 5d": 0.043, "Sn 5s": 0.038, "Sn 5p": 0.29}}, "structure": {"cell": {"a": 3.615, "b": 12.615, "c": 7.16}, "sites": [["Sc", "4c", 0, 0.0328, 0.25], ["Au", "8f", 0, 0.3912, 0.0414], ["Sn", "4c", 0, 0.76, 0.25]], "relaxed_in": "r²SCAN", "starting_structure": "a calculated one from the Alexandria database"}, "ground_state": {"method": "r²SCAN", "program": "our DFT code", "energy_above_hull_meV_per_atom": 84, "magnetic_order": "none"}, "notes_on_the_results": {"notes": ["Within 1.5 eV of the Fermi level the density of states, per eV and atom and averaged over about 0.1 eV, is highest (1.16) at +1.40 eV. Within 1.5 eV of the Fermi level it is lowest (0.27) at the Fermi level."]}, "run_times": {"this_property": ["Our DFT code, r²SCAN single point with density of states (8 atoms, 500 k-points, 3,249-point k-mesh for the density of states): 39 s on 16 vCPUs (Intel Xeon)."]}}